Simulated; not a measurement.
{"formula": "La3BiO6", "space_group": "R-3", "property": "band gap under pressure", "method": {"name": "r²SCAN, from cells of slightly less and more volume with the shape and atoms relaxed, at 0 K", "program": "dft", "known_error": "In our tests of r²SCAN on nine mostly stiff crystals without moments, the gap's dE/d ln V was on average 1.0 eV from the measured one and its dE/dP 7 meV per GPa, though a soft crystal's error per GPa can be many times that."}, "notes": ["The slopes leave out spin–orbit coupling, which can change them.", "The remaining notes are on the crystal's structure and ground state.", "With spin–orbit coupling a gap in r²SCAN is usually too narrow, so it needn't be nearer the real one than the gap without."], "caution": "Some of these results are doubtful; see the notes after them.", "structure": {"cell": {"a": 10.253, "c": 11.95}, "sites": [["La", "18f", 0.0389, 0.2656, 0.2087], ["Bi", "3a", 0, 0, 0], ["Bi", "3b", 0, 0, 0.5], ["O", "18f", 0.028, 0.1879, 0.8713], ["O", "18f", 0.0287, 0.2192, 0.4045]], "relaxed_in": "r²SCAN", "starting_structure": "a calculated one from the Alexandria database"}, "values": {"gap_slope_with_pressure_meV_per_GPa": -1.9, "gap_slope_with_log_volume_eV": 0.23, "least_direct_gap_slope_with_log_volume_eV": -0.09, "hydrostatic_bulk_modulus_GPa": 120}, "ground_state": {"method": "r²SCAN", "program": "dft", "energy_above_hull_meV_per_atom": 56, "band_gap_eV": 3.12, "band_gap_with_spin_orbit_eV": 2.8, "magnetic_order": "none"}, "notes_on_the_results": {"notes": ["With 2% less and more volume (steps of 0.02 in ln V), and the shape and atoms relaxed, the pressure changes by +2.50 and −2.29 GPa, which is a bulk modulus of 120 GPa. Each 1% of volume changes a by 0.30% and c by 0.41%.", "The r²SCAN gap changes by −5 meV when squeezed and by +4 meV when stretched, so dE/d ln V is 0.23 eV and dE/dP is −1.9 meV per GPa.", "The least direct gap changes by +1 meV when squeezed and by −2 meV when stretched, so its dE/d ln V is −0.09 eV and its dE/dP is 0.7 meV per GPa.", "A slope of under 1 eV in the volume is within the method's error, so even its sign is unsure.", "The remaining notes are on the crystal's structure and ground state.", "Without spin–orbit coupling, a wide gap in r²SCAN of an oxide of Bi is typically within about 10% of the measured edge of absorption."]}, "run_times": {"this_property": ["r²SCAN relaxation in a fixed cell, 5 runs (20 atoms, 112 k-points): from 10 s (3 steps) to 25 s (5 steps) on 16 vCPUs (AMD EPYC), summing to 80 s.", "r²SCAN single point with band energies, 3 runs (20 atoms, 32 k-points, bands at 33 k-points): 7 to 9 s each on 16 vCPUs (AMD EPYC), summing to 23 s.", "Together these used 27 vCPU-minutes."]}}